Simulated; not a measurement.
{"formula": "Ba2Ni(BO3)2", "space_group": "R-3m", "property": "Bader charges", "method": {"name": "r²SCAN+U (U = 2.4 eV on Ni), with Bader's analysis of the density", "program": "our DFT code", "known_error": "In our tests on over 100 crystals, our DFT code's and VASP's mean charges of an element differed by 0.01 e in the median, and by about 0.3 e at most, in perchlorates, where our DFT code's match a calculation with all the electrons."}, "notes": ["A Bader charge is not an oxidation state: in a salt it's usually smaller, and in an alloy it also counts how the atoms share the space.", "Our own script averages the atoms' charges, and gives any maximum of the density on a bond between two like atoms of a non-metal or metalloid to those atoms.", "The remaining notes are on the crystal's structure and ground state.", "In our tests on oxides of divalent Mn or Ni, the gap in r²SCAN with a U was mostly too narrow, by up to 1.8 eV.", "r²SCAN+U can choose the wrong magnetic order, or give one to a crystal that really has none."], "values": {"mean_charges_e": {"Ba": 1.6, "Ni": 1.41, "B": 2.38, "O": -1.56}, "mean_basin_volumes_Å3": {"Ba": 21.4, "Ni": 9.0, "B": 1.6, "O": 13.5}}, "structure": {"cell": {"a": 5.343, "c": 16.49}, "sites": [["Ba", "6c", 0, 0, 0.2239], ["Ni", "3a", 0, 0, 0], ["B", "6c", 0, 0, 0.4096], ["O", "18h", 0.1498, 0.8502, 0.5901]], "relaxed_in": "r²SCAN+U (U = 2.4 eV on Ni)", "starting_structure": "a calculated one from the Open Quantum Materials Database"}, "ground_state": {"method": "r²SCAN+U", "program": "our DFT code", "energy_above_hull_meV_per_atom": 5, "magnetic_order": "antiferromagnetic"}, "repeats": [{"of": "Bader's analysis", "report": ["The program critic2 divided VASP's r²SCAN+U density of our DFT code's structure among the atoms by Bader's method.", "Bader charges, in e, as each element's mean: Ba +1.60, Ni +1.41, B +2.37 and O −1.56."]}], "run_times": {"this_property": ["Our DFT code, r²SCAN+U single point with Bader charges (22 atoms, 160 k-points, spin-polarised): 29 s on 16 vCPUs (AMD EPYC)."]}}